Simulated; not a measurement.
{"series": "Ni(CH2CHCH2)2* → Ni(CH2CHCH2)(CH2CHCH)* + H* on NiSi₂(111)", "what_changes": "the layer that covers the face", "about": "These values are gathered from the members' own records, and the series may have further members that aren't given here. A pair of members is compared in the methods that have both. The methods disagree on it if two put it in opposite orders, each by more than any stated margin, and it's otherwise too close to tell if one is within that margin. Signs are counted likewise. A percentage is null where the mean size is within the margin. Agreement between methods doesn't show that they're right.", "quantities": [{"quantity": "the top above the free molecule, in eV", "methods_and_checks": ["Plane-wave PAW DFT. rev-vdW-DF2 made the structures and vibrations, from starts that learned potentials proposed, and r²SCAN+rVV10, optB88-vdW and RPBE are single points on those structures. optB88-vdW is close kin to rev-vdW-DF2, so their agreement shows little. RPBE has no dispersion, so it binds large fragments too weakly, to the slab and to each other. A star marks what is adsorbed. Energies are electronic, with no zero-point energy unless they say so. PET-MAD ran with D3 dispersion. A covered cell keeps its whole layer, and no barrier to getting through that is counted. Against 15 barriers of small molecules on Ru, Rh, Ir and NiAl, derived from measurements (three are those of functionals that match molecular beams, one of them RPBE), the mean absolute error was 0.41 eV (46% of the mean size) in rev-vdW-DF2, 0.50 (55%) in r²SCAN+rVV10, 0.35 (39%) in optB88-vdW and 0.16 (18%) in RPBE. On average rev-vdW-DF2 put the 7 from the gas 0.56 eV (77%) too low, the 5 splittings on the surface 0.29 eV (31%) too low and the 3 recombinations 0.28 eV (22%) too high. In rev-vdW-DF2, 29 differences between them of over 0.2 eV (0.87 on average) were 58% off, and 86% had the right sign. So rev-vdW-DF2 missed our pass mark (0.2 eV and 25%, with differences under 50% off and 85% right in sign). RPBE met it. Trends between faces are barely tested. No measured case had a halogen, a precursor or a large ligand, or was on Mo or a silicide. That check is of clean faces. Among spectators only two values were checked, water's binding among O on Ru and CO's barrier to burning among O on Rh (with 0.44 of a layer, against the measured 0.5), and the mean absolute error was 0.18 eV (20% of the mean size) in rev-vdW-DF2, 0.33 (37%) in r²SCAN+rVV10, 0.18 (21%) in optB88-vdW and 0.27 (30%) in RPBE. These are too few for a pass."], "members": [{"member": "none", "rev-vdW-DF2": -1.55, "r²SCAN+rVV10": -1.79, "optB88-vdW": -1.61, "RPBE": -0.11}, {"member": "N(CH3)2*, 3 in the cell, or 2.6 a nm²", "rev-vdW-DF2": -0.82, "r²SCAN+rVV10": -1.13, "optB88-vdW": -0.84, "RPBE": 1.47}, {"member": "CH2CHCH2*, 6 in the cell, or 5.2 a nm²", "note": "Its own record lists doubts. ", "rev-vdW-DF2": 1.21, "r²SCAN+rVV10": 1.0, "optB88-vdW": 1.08, "RPBE": 3.4}, {"member": "CH3*, 6 in the cell, or 5.2 a nm²", "rev-vdW-DF2": -0.26, "r²SCAN+rVV10": -0.61, "optB88-vdW": -0.21, "RPBE": 1.98}, {"member": "I*, 6 in the cell, or 5.2 a nm²", "rev-vdW-DF2": -0.89, "r²SCAN+rVV10": -1.2, "optB88-vdW": -0.81, "RPBE": 1.55}, {"member": "Cl*, 9 in the cell, or 7.8 a nm²", "note": "Its own record lists doubts. ", "rev-vdW-DF2": 1.55, "r²SCAN+rVV10": 1.61, "optB88-vdW": 1.43, "RPBE": 3.38}, {"member": "H*, 9 in the cell, or 7.8 a nm²", "note": "Its own record lists doubts. ", "rev-vdW-DF2": 0.15, "r²SCAN+rVV10": 0.19, "optB88-vdW": 0.38, "RPBE": 1.89}, {"member": "Ni*, 18 in the cell, or 15.6 a nm²", "note": "Its own record lists doubts.", "rev-vdW-DF2": -1.91, "r²SCAN+rVV10": -2.31, "optB88-vdW": -1.76, "RPBE": -0.09}, {"member": "Si*, 18 in the cell, or 15.6 a nm²", "note": "Its own record lists doubts. ", "rev-vdW-DF2": -0.75, "r²SCAN+rVV10": -0.67, "optB88-vdW": -1.23, "RPBE": 0.81}], "agreement": {"margin": 0.05, "all methods but RPBE": {"on_each_member's_sign": {"agree": 9, "disagree": 0}, "on_each_pair's_order": {"agree": 33, "disagree": 2, "too_close_to_tell": 1}}, "all methods": {"on_each_member's_sign": {"agree": 5, "disagree": 4}, "on_each_pair's_order": {"agree": 30, "disagree": 4, "too_close_to_tell": 2}}, "r²SCAN+rVV10 against rev-vdW-DF2": {"on_each_member's_sign": {"agree": 9, "disagree": 0}, "on_each_pair's_order": {"agree": 36, "disagree": 0}, "mean_difference": -0.182, "mean_absolute_difference_as_percent_of_the_mean_size": 22.0, "mean_absolute_difference_in_changes_between_members_as_percent_of_their_mean_size": 16.0}, "optB88-vdW against rev-vdW-DF2": {"on_each_member's_sign": {"agree": 9, "disagree": 0}, "on_each_pair's_order": {"agree": 33, "disagree": 2, "too_close_to_tell": 1}, "mean_difference": -0.0333, "mean_absolute_difference_as_percent_of_the_mean_size": 14.5, "mean_absolute_difference_in_changes_between_members_as_percent_of_their_mean_size": 16.9}, "RPBE against rev-vdW-DF2": {"on_each_member's_sign": {"agree": 5, "disagree": 4}, "on_each_pair's_order": {"agree": 30, "disagree": 4, "too_close_to_tell": 2}, "mean_difference": 1.95, "mean_absolute_difference_as_percent_of_the_mean_size": 193.1, "mean_absolute_difference_in_changes_between_members_as_percent_of_their_mean_size": 30.5}}}]}